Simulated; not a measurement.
{"property": "binding energies and charge levels of a defect pair", "host": "rutile TiO₂", "formula": "TiO2", "space_group": "P4_2/mnm", "defect": "Ga on a site of Ti next to a vacancy of O", "symbol": "Ga_Ti–v_O", "method": "The defects' values and the gaps are calculated by DFT, and not measured. The main ones are the hybrid HSE06's, with r²SCAN's beside them where those were obtained. The program is the DFT code (and for some runs version 0.2.0), a plane-wave PAW code, at 420 eV, with one mean-value k-point in each supercell. In every functional the cell is held at r²SCAN's lattice, and the host's sites and the distances between them are r²SCAN's. At each charge r²SCAN relaxed many starts in the small cell (sites, bonds made or broken, spins and random moves), and the best of those in the main cell. HSE06 then relaxed the best few at the charges that might be stable, with further starts where a carrier might settle on one atom. Charged cells have Kumagai and Oba's correction (Phys. Rev. B 89, 195205), by our own code, with the static permittivity. Band edges are the perfect crystal's in the same functional, a hybrid's from a coarse mesh plus r²SCAN's change to a fine one, and they aren't shifted to the measured gap. As a check of the size, r²SCAN's lowest structures were relaxed again in the large cell. There is no spin–orbit coupling, dispersion term or vibrational energy. Each run's spin is collinear and fixed. Open shells with no net spin were tried only on dangling bonds in a covalent crystal, or where some moments had turned over by themselves. Holes on separate anions were mostly tried only with parallel spins, so their net spin is undecided.", "known_error": "Against 60 measured levels of pairs, most of them in Si and none a deep one in an oxide, this method's HSE06 missed by 0.09 eV on average and by at most 0.42, so close levels or spins may be in the wrong order, and 14 of the 60 came out metastable or at or beyond a band's edge. Against 18 measured binding energies HSE06 missed by 0.21 eV on average and by at most 0.74, nearly always binding too strongly. Other functionals' values weren't checked against measurements. Levels in wide-gap oxides and nitrides are probably less sure, since they move with the share of exact exchange. The large cell moved about 95% of r²SCAN's levels and bindings by 0.09 eV or less, though it tends to move a layered host's further. Searching 61 defects again, with three times the random moves, found a lower state in HSE06 for 5 of them, by 0.2 to 0.5 eV, and at 7 of 183 stable charges.", "definitions": "The two parts are nearest neighbours of their kinds of site, and an interstitial lies beside its partner or on an atom beside it. A binding energy is the separate parts' energy less the pair's, so it's positive where they attract. At a fixed charge the parts share it in the cheapest way that their counted states allow, which may leave a hole (h⁺) or an electron (e⁻) to the crystal. At a given Fermi level each has its own stable charge, and electrons come and go at that level. A neutral defect is the lowest of its neutral state and its charged ones with their carriers given to the crystal, at the band's edge or self-trapped. Each charge has the lowest sites, shape and spin that were found for it, so a level may join states on unlike sites. Levels are thermodynamic. Stable charges, structures and unlabelled values are HSE06's. A level at or just beyond an edge is of a localised state, and may lie inside the real gap, above all where HSE06's is too narrow. Another functional's values are for the same charges, from its own valence band, and may lie outside its own gap. They're left out where no such state was obtained in it, or its lowest isn't counted. A state isn't counted if a carrier has over 30% of its weight spread on the far half of the atoms, so shallow, hydrogen-like levels are missing, and such a donor or acceptor shows as charged across the gap. Nor is one in which the host breaks down at an extreme charge, by joining its anions with more holes than the parts bring or by further atoms leaving their sites, though most that have a milder charge's shape do count, as do most pairs with v_O at +2. Such states weren't searched in full. A state's energy is its cell's less the perfect cell's, with its electrons exchanged at the valence band's top and no reservoir for its atoms. Its nearest atoms are in Å from its middle. An atom's moment is the spin in its share of the cell, which can be a neighbour's dangling bond's. A small v is a vacancy.", "notes_with_values_in_HSE06_unless_they_name_another_method": ["Some of these results are doubtful; see the notes after them."], "band_gap_eV": {"HSE06": 3.38, "r2SCAN": 2.22}, "binding_energies": {"at_fixed_charge": [{"reaction": "Ga_Ti(0) + v_O(+2) → Ga_Ti–v_O(+2)", "binding_eV": {"HSE06": 0.33}}, {"reaction": "Ga_Ti(-1) + v_O(+2) → Ga_Ti–v_O(+1)", "binding_eV": {"HSE06": 0.29, "r2SCAN": 0.25, "r2SCAN_in_the_large_cell": 0.23}}, {"reaction": "Ga_Ti(-1) + v_O(+1) → Ga_Ti–v_O(0)", "binding_eV": {"HSE06": 0.18}}], "by_fermi_level_in_HSE06": [{"fermi_level": "the host's own trapped hole's", "reaction": "Ga_Ti(+1) + v_O(+2) + e⁻ → Ga_Ti–v_O(+2)", "binding_eV": {"HSE06": 0.27}}, {"fermi_level": "mid-gap", "reaction": "Ga_Ti(-1) + v_O(+2) → Ga_Ti–v_O(+1)", "binding_eV": {"HSE06": 0.29}}, {"fermi_level": "the host's own trapped electron's", "reaction": "Ga_Ti(-1) + v_O(0) → Ga_Ti–v_O(0) + e⁻", "binding_eV": {"HSE06": 0.07}}], "between_neutral_defects_in_HSE06": {"binding_eV": {"HSE06": 3.05}, "with_their_carriers_in_the_crystal": []}, "further_apart_in_r2SCAN": {"charge": 1, "about": "Some pairings beyond nearest neighbours, on the nearest pair's kinds of site, each relaxed once at its spin, with no search. A negative energy means that it's bound more strongly.", "pairings": [{"sites_apart_Å": 3.49, "energy_above_the_nearest_pair_eV": {"r2SCAN": 0.28}}, {"sites_apart_Å": 3.56, "energy_above_the_nearest_pair_eV": {"r2SCAN": 0.26}}, {"sites_apart_Å": 4.08, "energy_above_the_nearest_pair_eV": {"r2SCAN": 0.37}}, {"sites_apart_Å": 4.52, "energy_above_the_nearest_pair_eV": {"r2SCAN": 0.23}}, {"sites_apart_Å": 4.57, "energy_above_the_nearest_pair_eV": {"r2SCAN": 0.29}}]}}, "stable_charges_in_HSE06": [2, 1, 0], "charge_transition_levels": [{"transition": "(+2/+1)", "above_valence_band_eV": {"HSE06": 0.33}, "below_conduction_band_in_HSE06_eV": 3.05}, {"transition": "(+1/0)", "above_valence_band_eV": {"HSE06": 3.13}, "below_conduction_band_in_HSE06_eV": 0.26}], "parts_alone": {"Ga_Ti": {"stable_charges_in_HSE06": [1, 0, -1], "charge_transition_levels": [{"transition": "(+1/0)", "above_valence_band_eV": {"HSE06": 0.26}, "below_conduction_band_in_HSE06_eV": 3.12}, {"transition": "(0/-1)", "above_valence_band_eV": {"HSE06": 0.29}, "below_conduction_band_in_HSE06_eV": 3.09}]}, "v_O": {"stable_charges_in_HSE06": [2, 1, 0], "charge_transition_levels": [{"transition": "(+2/+1)", "above_valence_band_eV": {"HSE06": 3.02}, "below_conduction_band_in_HSE06_eV": 0.37}, {"transition": "(+1/0)", "above_valence_band_eV": {"HSE06": 3.17}, "below_conduction_band_in_HSE06_eV": 0.22}]}}, "states": [{"method": "HSE06", "charge": 2, "stable_for_fermi_levels_eV": [0.0, 0.33], "net_spin_μB": 1, "structure": "One Ga lies 0.32 Å from a 6-fold site of Ti, with 5 O at 1.84 to 2.02 Å. A 3-fold site of O is empty, 2.23 Å from the Ga. Its largest moments, in μB, are 0.89 on O.", "energy_eV": {"HSE06": -715.423}, "of_which_Kumagai_Oba_correction_eV": -0.222, "nearest_atoms": ["Ga 0.56 -0.55 -0.80", "O 1.30 -1.30 -2.30", "O 1.19 -1.19 0.83", "O 1.68 1.04 -0.68", "O -1.04 -1.68 -0.70", "O -0.54 0.54 -2.10", "Ti 0.52 -0.52 2.48", "Ti -2.18 2.17 0.79", "O -1.04 2.78 2.22", "O -2.80 1.03 2.22", "O -1.05 -1.68 2.25", "O -1.05 2.80 -0.64", "O 1.68 1.04 2.26", "O -2.81 1.05 -0.65"], "next_state_found": {"method": "HSE06", "higher_by_eV": {"HSE06": 0.09}, "net_spin_μB": 1, "structure": "One Ga lies on a 6-fold site of Ti, with 5 O at 1.85 to 1.95 Å. A 3-fold site of O is empty, 2.21 Å from the Ga. Its largest moments, in μB, are 0.84 on O."}}, {"method": "HSE06", "charge": 1, "stable_for_fermi_levels_eV": [0.33, 3.13], "net_spin_μB": 0, "structure": "One Ga lies on a 6-fold site of Ti, with 5 O at 1.85 to 1.98 Å. A 3-fold site of O is empty, 2.21 Å from the Ga.", "energy_eV": {"HSE06": -715.089}, "of_which_Kumagai_Oba_correction_eV": -0.069, "nearest_atoms": ["Ga 0.53 -0.53 -0.81", "O 1.32 -1.33 -2.28", "O 1.18 -1.18 0.82", "O -0.50 0.49 -2.13", "O 1.73 1.03 -0.65", "O -1.03 -1.74 -0.67", "Ti 0.54 -0.56 2.47", "Ti -2.17 2.16 0.80", "O -1.02 2.76 2.24", "O -2.77 1.01 -0.62", "O -1.02 2.77 -0.62", "O -2.78 1.01 2.23", "O -1.03 -1.71 2.27", "O 1.70 1.02 2.28"], "next_state_found": {"method": "HSE06", "higher_by_eV": {"HSE06": 0.11}, "net_spin_μB": 0, "structure": "One Ga lies on a 6-fold site of Ti, with 5 O at 1.84 to 1.94 Å. A 3-fold site of O is empty, 2.23 Å from the Ga."}}, {"method": "HSE06", "charge": 0, "stable_for_fermi_levels_eV": [3.13, 3.38], "net_spin_μB": 1, "structure": "One Ga lies on a 6-fold site of Ti, with 5 O at 1.84 to 1.94 Å. A 3-fold site of O is empty, 2.24 Å from the Ga. Its largest moments, in μB, are 0.68 on Ti.", "energy_eV": {"HSE06": -711.962}, "of_which_Kumagai_Oba_correction_eV": 0, "nearest_atoms": ["Ga 0.79 0.79 0.00", "O 2.09 2.09 0.00", "O 1.45 -0.33 -1.44", "O -0.32 1.45 -1.45", "O -0.33 1.45 1.44", "O 1.46 -0.32 1.45", "Ti -1.85 -1.84 1.68", "Ti -1.84 -1.85 -1.68", "O -2.43 -2.43 0.00", "Ti -1.69 -1.69 7.40"], "next_state_found": {"method": "HSE06", "higher_by_eV": {"HSE06": 0.05}, "net_spin_μB": 1, "structure": "One Ga lies on a 6-fold site of Ti, with 5 O at 1.84 to 1.99 Å. A 3-fold site of O is empty, 2.21 Å from the Ga. Its largest moments, in μB, are 0.72 on Ti."}}], "search": {"charges_tried": [-3, -2, -1, 0, 1, 2], "r2SCAN_relaxations_in_the_small_cell": 270, "r2SCAN_relaxations_in_the_main_cell": 18, "HSE06_relaxations": 13}, "host_crystal": {"lattice": "relaxed in r²SCAN", "primitive_cell_Å": ["0.0000 0.0000 2.9535", "4.5969 0.0000 0.0000", "0.0000 4.5969 0.0000"], "atoms_Å": ["Ti 0.0000 0.0000 0.0000", "Ti 2.2985 2.2985 1.4767", "O 1.4004 1.4004 0.0000", "O 3.1965 3.1965 0.0000", "O 0.8980 3.6989 1.4767", "O 3.6989 0.8980 1.4767"], "static_permittivity_in_r2SCAN_xx_yy_zz": ["taken as 300, since a polar vibration is very soft", "taken as 300, since a polar vibration is very soft", "taken as 300, since a polar vibration is very soft"], "supercells": {"small": {"atoms": 78, "nearest_image_Å": 9.7}, "main": {"atoms": 144, "nearest_image_Å": 12.8, "matrix": [[3, 0, 2], [-3, 2, 0], [-3, 0, 2]], "k_point": [0.23, -0.23, 0.25]}, "large": {"atoms": 324, "nearest_image_Å": 16.4}}}, "notes_on_the_results": {"notes_with_values_in_HSE06_unless_they_name_another_method": ["This host has a very soft polar vibration, so its defects' energies depend more than most on the cell and the lattice.", "In HSE06 the host traps a hole by itself, 0.20 eV from the band's edge, so a further one that a defect holds no more than 0.05 eV deeper isn't counted.", "In HSE06 the host traps an electron by itself, 0.10 eV from the band's edge, so a further one that a defect holds no more than 0.05 eV deeper isn't counted."]}, "run_times": ["search of many r²SCAN relaxations, four at a time, in the small cell, 10 runs (77 to 78 atoms): 495 to 1,823 s each on 16 vCPUs (AMD EPYC).", "r²SCAN relaxation, in the main cell, 24 runs: 44 to 247 s each on 8 vCPUs (AMD EPYC, Intel Xeon).", "HSE06 band edges, in the primitive cell (6 atoms): 9 s on 32 vCPUs (AMD EPYC).", "r²SCAN band edges, in the primitive cell, 2 runs (6 atoms): 6 to 11 s each on 32 vCPUs (AMD EPYC).", "HSE06 relaxation, in the main cell, 14 runs: 6 to 28 s each on one H100.", "r²SCAN relaxation, in the large cell: 66 s on 32 vCPUs (AMD EPYC).", "r²SCAN relaxation, in the large cell: 8 s on one H100."]}